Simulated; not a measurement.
{"formula": "BiCuSF2", "space_group": "Cmcm", "property": "large polarons", "method": {"name": "r²SCAN, by Fröhlich's model and Feynman's solution of it, from the band masses, the Born charges and the vibrations at Γ", "program": "dft", "known_error": "In our tests on six simple semiconductors and halides, the electrons' coupling lay within 20% of the value that follows from measurements in five (listed by Devreese, arXiv:cond-mat/0004497) and was half of it in CuCl (whose measured phonon we took from memory), and holes, edges of d or f bands and compounds of Pb, Bi or Po weren't tested."}, "notes": ["Spin–orbit coupling is left out. Where an edge is made of the levels of Bi, other than s levels, it can change that carrier's mass severalfold, and the other values change with the mass.", "Masses are in electron masses, at the polar phonons' energy from each band edge, and α is the Fröhlich coupling. The model leaves out short-range forces, which can trap a carrier whatever its α.", "Here k is in the reciprocal vectors of the cell that is given.", "The remaining notes are on the crystal's structure and ground state.", "r²SCAN puts Cu's and Ag's filled d levels too high, so such a compound's gap is typically 1 to 2 eV too narrow, and can close.", "With spin–orbit coupling a gap in r²SCAN is usually too narrow, so it needn't be nearer the real one than the gap without."], "structure": {"cell": {"a": 3.864, "b": 12.629, "c": 7.251}, "sites": [["Bi", "4c", 0, 0.2607, 0.25], ["Cu", "4a", 0, 0, 0], ["S", "4c", 0, 0.913, 0.25], ["F", "8f", 0, 0.3142, 0.5604]], "relaxed_in": "r²SCAN", "starting_structure": "a calculated one from the Open Quantum Materials Database"}, "values": {"electron_frohlich_coupling": 2.46, "electron_polaron_binding_meV": 72, "electron_polaron_mass_m_e": 0.74, "hole_frohlich_coupling": 3.45, "hole_polaron_binding_meV": 98, "hole_polaron_mass_m_e": 2.2, "mean_longitudinal_polar_phonon_meV": 28}, "ground_state": {"method": "r²SCAN", "program": "dft", "energy_above_hull_meV_per_atom": 72, "magnetic_order": "none"}, "notes_on_the_results": {"notes": ["ε∞ is 5.56 and ε₀ is 56.6, and 1/ε∞ − 1/ε₀, as a mean over directions, is 0.157. The longitudinal polar modes that screen most lie between 10 and 38 meV. One mean stands for them only roughly.", "Electrons, at the zone-boundary point k = (0, 1, 0): the conductivity mass is 0.43, and α uses ⟨√m⟩² = 0.46. Summed over the polar modes, α is 2.46, and with a mean phonon of 28 meV the length √(ħ/2mω) is 17.1 Å. The polaron is bound by 71.6 meV, and its mass is 0.74. By direction and band, the masses run from about 0.30 to 1.0 or more, so one mass stands for them only roughly.", "Holes, at Γ: the conductivity mass is 0.81, and α uses ⟨√m⟩² = 0.93. Summed over the polar modes, α is 3.45, and with a mean phonon of 27 meV the length √(ħ/2mω) is 12.3 Å. The polaron is bound by 98.2 meV, and its mass is 2.2. With the band's anisotropy, the coupling is taken to add to the polaron's mass as α = 4.15 would in a round band. By direction and band, the masses run from about 0.43 to 2.4 or more, so one mass stands for them only roughly."]}, "run_times": {"this_property": ["r²SCAN DFPT Γ-point phonons, permittivity and Born charges with their ground state (10 atoms, 96 k-points, further k-points of its own for the field's response): 53 s on 16 vCPUs (Intel Xeon).", "r²SCAN DFPT Γ-point phonons with their ground state (10 atoms, 400 k-points): 1.8 min on 16 vCPUs (Intel Xeon).", "r²SCAN single point with band energies, 5 runs (10 atoms, 48 k-points): from 11 s (bands at 6 k-points) to 21 s (bands at 56 k-points) on 4 vCPUs (Intel Xeon), summing to 74 s.", "Together these used 48 vCPU-minutes."]}}